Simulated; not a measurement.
{"formula": "Sr2PdCu6Si", "space_group": "R-3m", "property": "electric field gradients and quadrupole couplings", "method": {"name": "r²SCAN", "program": "our DFT code", "known_error": "In our tests on 74 crystals, 83 quadrupole couplings of various elements lay typically 10% from the measured ones, and within 25% four times in five, though small ones can be far off."}, "notes": ["The gradients are for atoms at rest. Vzz is the tensor's principal value of largest size. A coupling is the size of eQVzz/h, for the isotope's tabulated quadrupole moment Q (Stone, IAEA, INDC(NDS)-0833, 2021).", "The gradient at Pd is what is left of large parts that cancel. In our repeats of gradients over 0.3 × 10²¹ V/m² that passed our other checks, our DFT code's and VASP's sizes differed by over a quarter at 3 of 36 sites of Pd and 12 of 55 of Pt."], "caution": "Some of these results are doubtful; see the notes after them.", "values": {"sites": {"Sr": {"Vzz_1e21_V_per_m2": -3.29, "asymmetry": 0.0, "isotope": "87Sr", "quadrupole_coupling_size_MHz": 24.2, "highest_NQR_line_MHz": 4.04}, "Pd": {"Vzz_1e21_V_per_m2": -11.6, "asymmetry": 0.0, "isotope": "105Pd", "quadrupole_coupling_size_MHz": 186, "highest_NQR_line_MHz": 55.7}, "Cu": {"Vzz_1e21_V_per_m2": -5.14, "asymmetry": 0.63, "Vzz_axis": "towards a neighbouring Si", "isotope": "63Cu", "quadrupole_coupling_size_MHz": 27.4, "highest_NQR_line_MHz": 14.6}, "Si": {"Vzz_1e21_V_per_m2": 3.1, "asymmetry": 0.0}}}, "structure": {"cell": {"a": 6.177, "c": 16.858}, "sites": [["Sr", "6c", 0, 0, 0.2925], ["Pd", "3a", 0, 0, 0], ["Cu", "18h", 0.1312, 0.8688, 0.1248], ["Si", "3b", 0, 0, 0.5]], "relaxed_in": "r²SCAN", "starting_structure": "a calculated one from the Alexandria database"}, "ground_state": {"method": "r²SCAN", "program": "our DFT code", "energy_above_hull_meV_per_atom": 94, "magnetic_order": "none"}, "notes_on_the_results": {"notes": ["By Löwdin's projections, Cu's d orbitals hold 9.76 electrons, and dxy + dx²−y² − (dxz + dyz)/2 − dz² is +0.07, with z along the axis of Vzz. These counts move charge from anions to cations, so they compare only between sites with like neighbours, and to about 0.03 electron. A positive imbalance makes Vzz more positive, but uneven p orbitals, which aren't counted, often outweigh it.", "At Sr, Pd and Si, a coarser mesh of k-points may change the gradient by up to a quarter, or by 0.04 × 10²¹ V/m² where it is small."]}, "run_times": {"this_property": ["Our DFT code, r²SCAN single point with electric field gradients, 2 runs (10 atoms): 7 s (11×11×11 k-mesh) and 12 s (13×13×13 k-mesh) on 16 vCPUs (AMD EPYC).", "Our DFT code, r²SCAN single point (10 atoms, 448 k-points): 50 s on 4 vCPUs (Intel Xeon).", "Together these used 8.4 vCPU-minutes."]}}